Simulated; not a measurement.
{"formula": "Co3SnC", "space_group": "Pm-3m", "property": "Raman spectrum", "method": {"name": "harmonic modes at Γ, from force constants by displacements in r²SCAN", "program": "The DFT code, with our own scripts for the modes and their symmetries", "known_error": "In our tests on 8 metals, half of 23 measured Raman lines were met within 2.1%, but three were 13 to 15% off."}, "notes": ["Scattering by magnons is left out.", "The k-points can move a metal's low modes far: in our tests a denser mesh raised one by half in one metal, and made a large imaginary one real in another.", "The values leave out spin–orbit coupling.", "The remaining notes are on the crystal's structure and ground state.", "r²SCAN puts the magnetic metals Cr, Fe and Co too low in energy beside many of their compounds, so one that has been made can seem unstable, most of all where that element is among its competing phases. r²SCAN puts grey tin, the reference for Sn, about 0.1 eV per atom too far below white tin, the metal (against the real difference in Mehl et al., arXiv:2010.07168). So a metal's formation energy can be about 0.1 eV too high for each Sn atom, as our fit to measured intermetallics also finds, with a wide scatter. That changes its energy above the hull only where elemental Sn is a competing phase.", "r²SCAN can give a metal moments that are too large, or that the real one lacks, and can choose the wrong order."], "structure": {"cell": {"a": 3.825}, "sites": [["Co", "3c", 0, 0.5, 0.5], ["Sn", "1a", 0, 0, 0], ["C", "1b", 0.5, 0.5, 0.5]], "relaxed_in": "r²SCAN", "starting_structure": "a calculated one from the Materials Project"}, "values": {"lines_allowed_by_symmetry": 0, "strongest_line_cm-1": null, "strongest_line_percent_of_area": null, "strongest_line_efficiency_1e-9_per_cm_per_sr": 0, "total_efficiency_1e-9_per_cm_per_sr": 0, "lines": [], "optical_modes_by_where_symmetry_allows_them": {"infrared": "3T1u", "neither Raman nor infrared": "T2u"}}, "ground_state": {"method": "r²SCAN", "program": "dft", "energy_above_hull_meV_per_atom": 148, "magnetic_order": "ferromagnetic"}, "notes_on_the_results": {"notes": ["There is no first-order Raman line. Weaker scattering by pairs of phonons isn't calculated.", "A separate calculation of its harmonic spectrum, by frozen waves, found no imaginary mode at its own wavevectors."]}, "run_times": {"this_property": ["r²SCAN finite-difference Γ-point phonons with their ground state (5 atoms, 1,458 k-points, spin-polarised): 31 s on 16 vCPUs (AMD EPYC)."]}}